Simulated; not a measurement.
{"formula": "MnSbF2", "space_group": "R-3m", "property": "magnetic ordering temperature, exchange couplings and magnons", "method": {"name": "r²SCAN linear response, with a classical Monte Carlo", "program": "The DFT code and UppASD 6.0.2"}, "notes": ["These values belong to the calculated collinear order, which may well not be the real one, and another order would have others.", "The spins are turned slightly, with all the electrons free to relax, and the energy is mapped on E = −Σ J e·e over pairs of unit vectors, so a positive J favours parallel spins.", "The response leaves out the U with which the crystal was relaxed.", "The Curie–Weiss temperature is much rougher than an ordering temperature, and can have the wrong sign where couplings compete.", "A coupling's neighbours are the number of such pairs that an atom of its first site has, on average.", "The values leave out spin–orbit coupling.", "The remaining notes are on the crystal's structure and ground state.", "r²SCAN+U+rVV10 can choose the wrong magnetic order, or give one to a crystal that really has none."], "caution": "Some of these results are doubtful; see the notes after them.", "values": {"curie_temperature_K": 12, "mean_field_temperature_K": 21, "curie_weiss_temperature_K": 21, "model_keeps_the_order": true, "magnon_bandwidth_meV": 3.1, "mean_spins_with_what_they_induce_μB": {"Mn": 4.94}, "chief_couplings": [{"pair": "Mn–Mn", "distance_Å": 3.22, "neighbours": 6, "J_meV": 0.88}, {"pair": "Mn–Mn", "distance_Å": 5.58, "neighbours": 6, "J_meV": 0.03}, {"pair": "Mn–Mn", "distance_Å": 6.45, "neighbours": 6, "J_meV": -0.06}, {"pair": "Mn–Mn", "distance_Å": 9.02, "neighbours": 6, "J_meV": 0.02}]}, "structure": {"cell": {"a": 3.224, "c": 26.489}, "sites": [["Mn", "3a", 0, 0, 0], ["Sb", "3b", 0, 0, 0.5], ["F", "6c", 0, 0, 0.3709]], "relaxed_in": "r²SCAN+U+rVV10 (U = 1.7 eV on Mn)", "starting_structure": "a calculated one from the Alexandria database"}, "ground_state": {"method": "r²SCAN+U+rVV10", "program": "dft", "energy_above_hull_meV_per_atom": 315, "magnetic_order": "ferromagnetic", "kind_of_order_is_decided_in_this_method": false}, "notes_on_the_results": {"notes": ["An oxide or a halide without a gap is often a false metal, whose couplings can be far from the real crystal's.", "In this calculation it is a metal. The moment on F (0.17 μB) counts as induced, and not as a spin. Induced moments are by Hirshfeld's partitioning.", "All of one atom's couplings add up to: Mn +5.32 meV. The model fades them out between 12 and 24 Å, and each sum is of the faded ones, though the chief couplings are given whole.", "In the model this order is stable against every small turn, so no spiral, canting or other order lies lower.", "The magnons are from linear spin-wave theory without anisotropy, and the stiffness D of ħω = Dq² is 3.9 meV Å², the geometric mean of three principal values that run from 1.3 to 6.7. That is an exchange stiffness A of 0.10 pJ/m. But the long waves depend too much on distant couplings for that to be given as a value. The higher magnons would be broadened by the electrons' spin flips.", "The response is on a k-mesh of 1,350 points, with a smearing of 0.1 eV.", "A metal's distant couplings converge slowly. In our test on 142 metals of up to 16 atoms, by the force theorem, a k-mesh 1.5 times as fine, with the couplings faded out by 36 Å, changed the mean-field temperature by a median 1%. It changed those stiffnesses and magnon speeds that we would give as values by a median 3%, and one in ten by over 14%, and it reversed the order's stability against small turns in 9 of the metals.", "The remaining notes are on the crystal's structure and ground state.", "The magnetic order is undecided, since the lowest states are too close to rank with confidence.", "The crystal comes out as a metal with its U, which suits insulators: a U favours moments, and an order of charges or orbitals that would open a gap can be missed."]}, "run_times": {"this_property": ["r²SCAN single point (4 atoms, 196 k-points, spin-polarised, light settings): 7 s on 4 vCPUs (AMD EPYC).", "r²SCAN single point with exchange couplings (4 atoms, 1,350 k-points, spin-polarised): 8.0 min on 4 vCPUs (Intel Xeon).", "UppASD, classical Heisenberg Monte Carlo temperature scan with the model's ground state and spin waves (1 spin and 369 couplings per cell, supercells of some thousands of spins): 6.5 min on 2 vCPUs (AMD EPYC).", "Together these used 45 vCPU-minutes."]}}